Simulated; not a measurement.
{"material": "amorphous Hf₈₈Zr₁₂ oxide", "family": "amorphous high-κ oxides", "design": {"base": "Hf", "second": "Zr", "second_percent": 12, "third": null, "third_percent": 0, "fourth": null, "fourth_percent": 0, "nitrogen": 0}, "nominal_atomic_percent": {"Hf": 29.33, "O": 66.67, "Zr": 4.0}, "method": "One cell of this glass, which learned potentials quenched from the melt and DFT then relaxed. One cell's values scatter about the glass's. Springs kept the hot anions from pairing. So fast a quench leaves more disorder than a real glass has, and the composition may really crystallise or unmix. VASP then calculated the cells in r²SCAN+rVV10 at one k-point, without spin. A cell counts as relaxed if no force is over 0.15 eV/Å. A learned potential proposes how the ions follow a strain or a field, and directions in which it slides are pinned. That can leave one cell's modulus a fifth too high. The moduli are Voigt's averages, an upper bound. Neighbours are counted within 1.32 times the cation's usual distance to its three nearest anions, and their means are over the cations. The mean bond length averages each kind of bond's median. The formation energy is from the elements' crystals and molecules, whose runs had their own cutoff and k-meshes, with no correction. The electrons' responses are plain r²SCAN's. The spectrum is of independent electrons on a finer mesh, with the empty bands raised by HSE06's shift. Tauc's line is fitted where α is 30,000 to 200,000 per cm, and no gap is given where it ends well below the cells' lowest transitions. The index is at 633 nm, from ε∞ in a finite field, with that spectrum's dispersion.", "check_against_measurements": {"summary": "Against measurements on dense films and bulk glasses of oxides and oxynitrides, this method's mean error, and its root-mean-square error in a change, were: density 1% low and 5% (45 cases); Young's modulus 18% low and 21% (29 cases); index 1% high and 3% (34 cases); dielectric constant κ 3% low and 37% (76 cases); Tauc gap 13% low and 23% (31 cases, and 1 with no value). Over amorphous materials of all sorts, they were 1% high and 2% for 50 bond lengths, and 1% high and 13% for 53 coordination numbers. No formation energy or thermal conductivity was compared.", "properties": {"density": {"bar": "met", "least_change_taken_as_resolved": "12%"}, "Young's modulus": {"bar": "missed, with an error in a change of 21% (23% among films), against a bar of 11% and 64% for predicting no change", "least_change_taken_as_resolved": "26%"}, "refractive index": {"bar": "missed, with an error in a change of 4.1% among films, against a bar of 3.5% and 19% for predicting no change", "least_change_taken_as_resolved": "7%"}, "dielectric constant κ": {"bar": "missed, with an error in a change of 37% (45% among films), against a bar of 15% and 90% for predicting no change", "least_change_taken_as_resolved": "57%"}, "Tauc gap": {"bar": "missed, with an error in a change of 23%, against a bar of 9% and 39% for predicting no change", "least_change_taken_as_resolved": "26%"}, "mean bond length": {"bar": "missed, with an error in a change of 2.7% among films, against a bar of 2% and 22% for predicting no change", "least_change_taken_as_resolved": "4%"}, "mean coordination number": {"bar": "missed, with an error in a change of 13% (15% among films), against a bar of 10% and 69% for predicting no change", "least_change_taken_as_resolved": "17%"}}}, "atoms_in_the_cell": {"Hf": 29, "O": 66, "Zr": 4}, "density_g_per_cm3": 9.139, "youngs_modulus_gpa": 129.196, "mean_coordination": 6.424, "mean_bond_length_angstrom": 2.112, "formation_energy_ev_per_atom": -3.717, "static_dielectric_constant": 20.582, "refractive_index": 2.123, "tauc_gap_ev": 5.392, "bulk_modulus_gpa": 131.192, "shear_modulus_gpa": 48.356, "electronic_dielectric_constant": 4.372, "hse06_gap_between_levels_at_gamma_ev": 5.4, "failures": [], "structure_from_the_learned_potential": {"cubic_cell_side_angstrom": 10.65, "positions_angstrom": {"Hf": [[3.615, 0.387, 3.241], [1.807, 7.863, 7.872], [9.339, 8.435, 5.189], [7.177, 8.936, 3.08], [0.526, 1.623, 9.092], [9.323, 2.247, 6.693], [8.721, 3.731, 10.057], [3.062, 9.889, 0.234], [6.584, 7.977, 7.164], [6.258, 1.717, 1.688], [1.067, 10.451, 5.777], [7.158, 4.916, 1.775], [3.648, 4.408, 2.153], [9.34, 9.592, 8.721], [3.797, 2.188, 10.11], [2.284, 4.592, 8.269], [5.835, 5.298, 8.93], [9.905, 5.272, 6.808], [10.538, 5.202, 2.786], [4.292, 8.602, 5.09], [6.793, 1.61, 8.503], [9.238, 0.919, 3.628], [2.259, 6.655, 0.193], [3.874, 0.358, 7.184], [6.056, 1.897, 5.135], [2.248, 6.017, 5.1], [6.656, 8.952, 10.526], [4.692, 7.417, 2.126], [1.023, 1.82, 1.578]], "O": [[8.096, 10.085, 4.465], [10.588, 2.822, 10.572], [5.798, 5.729, 3.099], [5.481, 3.656, 1.578], [8.92, 7.96, 3.244], [8.561, 3.968, 6.038], [2.26, 9.793, 7.345], [2.727, 4.297, 6.347], [6.222, 7.492, 9.081], [7.129, 5.38, 10.477], [2.908, 4.339, 3.977], [2.161, 1.758, 3.429], [4.235, 4.08, 9.224], [2.371, 1.395, 6.108], [3.711, 6.973, 3.909], [8.385, 5.066, 3.418], [5.864, 1.787, 10.269], [2.361, 2.559, 8.66], [3.998, 0.258, 9.208], [10.429, 10.62, 9.901], [7.007, 3.645, 8.693], [4.996, 1.859, 3.358], [0.227, 3.402, 7.47], [6.279, 5.948, 7.008], [1.742, 5.394, 1.812], [7.307, 10.299, 9.073], [7.478, 1.866, 3.543], [4.292, 0.71, 1.28], [4.105, 5.945, 0.853], [3.12, 7.428, 6.277], [2.73, 8.121, 1.711], [9.368, 5.205, 0.988], [7.576, 1.334, 6.461], [1.916, 10.411, 1.947], [5.021, 9.193, 7.002], [0.321, 7.518, 1.039], [2.803, 3.054, 1.025], [0.412, 4.762, 4.931], [10.592, 9.886, 4.102], [2.549, 9.587, 4.435], [4.666, 0.211, 5.186], [10.401, 0.458, 7.342], [3.15, 6.394, 8.823], [0.396, 8.566, 6.231], [8.32, 8.932, 6.945], [7.076, 10.33, 1.579], [10.48, 1.695, 5.069], [1.977, 1.031, 10.485], [8.898, 2.05, 8.755], [10.494, 7.916, 8.642], [5.235, 1.848, 7.24], [0.202, 3.272, 2.801], [4.742, 8.753, 0.401], [9.186, 5.323, 8.726], [2.136, 8.502, 9.804], [5.015, 9.218, 3.176], [6.71, 7.61, 1.566], [5.94, 3.822, 5.173], [8.759, 6.576, 5.796], [6.362, 7.785, 4.989], [10.032, 0.741, 1.919], [7.836, 3.009, 1.075], [1.121, 6.064, 7.049], [0.823, 7.007, 3.856], [8.582, 8.342, 10.235], [0.954, 5.574, 9.759]], "Zr": [[9.789, 6.708, 10.198], [7.002, 5.44, 4.954], [1.652, 3.026, 4.977], [0.907, 8.634, 2.631]]}}, "structure_relaxed_by_dft": {"cubic_cell_side_angstrom": 10.623, "positions_angstrom": {"Hf": [[3.595, 0.394, 3.229], [1.808, 7.836, 7.85], [9.321, 8.41, 5.172], [7.157, 8.916, 3.079], [0.541, 1.596, 9.055], [9.296, 2.24, 6.678], [8.701, 3.716, 10.035], [3.062, 9.858, 0.231], [6.559, 7.974, 7.145], [6.245, 1.723, 1.691], [1.067, 10.431, 5.749], [7.139, 4.932, 1.759], [3.649, 4.399, 2.172], [9.316, 9.569, 8.689], [3.799, 2.185, 10.108], [2.29, 4.558, 8.257], [5.801, 5.311, 8.91], [9.89, 5.258, 6.786], [10.493, 5.195, 2.78], [4.268, 8.593, 5.082], [6.774, 1.619, 8.475], [9.221, 0.933, 3.603], [2.26, 6.628, 0.195], [3.848, 0.372, 7.196], [6.02, 1.877, 5.127], [2.238, 6.008, 5.077], [6.651, 8.946, 10.509], [4.675, 7.402, 2.121], [1.015, 1.824, 1.564]], "O": [[8.074, 10.063, 4.452], [10.576, 2.809, 10.53], [5.76, 5.704, 3.096], [5.466, 3.653, 1.557], [8.918, 7.944, 3.218], [8.535, 3.961, 6.021], [2.248, 9.772, 7.33], [2.726, 4.287, 6.336], [6.217, 7.478, 9.058], [7.126, 5.386, 10.434], [2.886, 4.326, 3.979], [2.135, 1.756, 3.432], [4.22, 4.056, 9.221], [2.362, 1.392, 6.097], [3.685, 6.96, 3.89], [8.364, 5.064, 3.408], [5.862, 1.776, 10.245], [2.388, 2.511, 8.609], [4.007, 0.244, 9.206], [10.42, 10.58, 9.877], [6.979, 3.646, 8.678], [4.962, 1.881, 3.353], [0.252, 3.387, 7.425], [6.245, 5.944, 6.989], [1.743, 5.37, 1.818], [7.291, 10.273, 9.042], [7.44, 1.849, 3.533], [4.292, 0.704, 1.279], [4.104, 5.922, 0.848], [3.118, 7.412, 6.263], [2.721, 8.101, 1.7], [9.344, 5.189, 0.985], [7.556, 1.328, 6.436], [1.915, 10.393, 1.938], [4.997, 9.187, 6.992], [0.324, 7.483, 1.028], [2.801, 3.035, 1.049], [0.403, 4.76, 4.915], [10.554, 9.877, 4.094], [2.522, 9.553, 4.406], [4.624, 0.203, 5.171], [10.367, 0.445, 7.322], [3.182, 6.362, 8.797], [0.408, 8.539, 6.207], [8.302, 8.912, 6.924], [7.054, 10.305, 1.572], [10.449, 1.688, 5.062], [1.981, 1.027, 10.455], [8.875, 2.046, 8.73], [10.464, 7.888, 8.614], [5.219, 1.85, 7.214], [0.148, 3.253, 2.784], [4.738, 8.713, 0.394], [9.181, 5.292, 8.702], [2.136, 8.468, 9.772], [5.0, 9.206, 3.164], [6.705, 7.573, 1.571], [5.918, 3.803, 5.172], [8.731, 6.564, 5.795], [6.341, 7.782, 4.977], [10.011, 0.709, 1.899], [7.817, 3.011, 1.08], [1.129, 6.044, 7.03], [0.813, 7.0, 3.84], [8.564, 8.325, 10.217], [0.974, 5.536, 9.722]], "Zr": [[9.757, 6.692, 10.165], [6.977, 5.42, 4.954], [1.641, 3.024, 4.994], [0.891, 8.634, 2.617]]}}, "run_times": ["melt and quench on the learned potential PET-MAD-S 1.6 (with VASP's single points, to correct its pressure), 6 runs (99 atoms): 6,258 to 8,771 s each on 4 vCPUs (AMD EPYC, Intel Xeon).", "r²SCAN+rVV10 relaxation in VASP, 6 runs (99 atoms): 244 to 940 s each on 16 vCPUs (AMD EPYC, Intel Xeon).", "r²SCAN response to a field in VASP, 4 runs (99 atoms): 921 to 1,448 s each on 16 vCPUs (AMD EPYC, Intel Xeon).", "r²SCAN+rVV10 force constants in VASP, 4 runs (99 atoms): 488 to 1,059 s each on 16 vCPUs (AMD EPYC, Intel Xeon).", "r²SCAN+rVV10 elastic constants in VASP, 6 runs (99 atoms): 824 to 1,173 s each on 16 vCPUs (AMD EPYC, Intel Xeon).", "HSE06 levels in VASP, 4 runs (99 atoms): 226 to 416 s each on 16 vCPUs (AMD EPYC, Intel Xeon).", "r²SCAN optical spectrum in VASP, 4 runs (99 atoms): 561 to 860 s each on 16 vCPUs (AMD EPYC, Intel Xeon)."]}